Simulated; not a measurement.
{"formula": "Cs2As2OF10", "space_group": "P2_1/m", "property": "effective masses", "method": {"name": "r²SCAN without spin–orbit coupling or phonons, as the bare bands' conductivity masses, averaged over each edge's carriers at 300 K", "program": "The DFT code and BoltzTraP2 26.3.1", "known_error": "We have no test on bands as narrow as its holes', whose masses depend strongly on the functional, and whose real carriers often hop as small polarons, while in our tests the electrons' masses of 12 semiconductors were 8% off HSE06's."}, "notes": ["A carrier's mass is the harmonic mean over directions.", "The distance to the next band is the least at one k-point, among the states within 0.1 eV of the edge.", "A density-of-states mass gives the effective density of states at 300 K, and can lie under the conductivity mass where a band isn't parabolic.", "Values are capped at 50 mₑ. A heavier mass is only rough, and the interpolation's noise can make it far too light.", "Coordinates of k are in the reciprocal axes of the conventional cell.", "The remaining notes are on the crystal's structure and ground state.", "The gap of a halide in r²SCAN is typically 25 to 35% too narrow, by our tests."], "structure": {"cell": {"a": 5.596, "b": 10.686, "c": 9.134, "beta": 104.79}, "sites": [["Cs", "4f", 0.1812, 0.0138, 0.2536], ["As", "2e", 0.2747, 0.25, 0.6147], ["As", "2e", 0.4885, 0.25, 0.981], ["O", "2e", 0.5037, 0.25, 0.7888], ["F", "2e", 0.0215, 0.25, 0.6923], ["F", "2e", 0.0658, 0.25, 0.4344], ["F", "2e", 0.4872, 0.25, 0.173], ["F", "2e", 0.5115, 0.25, 0.5226], ["F", "4f", 0.2664, 0.0846, 0.6079], ["F", "4f", 0.2623, 0.133, 0.9528], ["F", "4f", 0.2809, 0.6352, 0.9778]], "relaxed_in": "r²SCAN", "starting_structure": "a calculated one from the Materials Project"}, "values": {"electron_mass_mₑ": 0.99, "electron_masses_by_direction_mₑ": {"at 8° from the normal to the ab plane": 0.87, "at 8° from a": 1.1, "along b": 1.1}, "electron_density_of_states_mass_mₑ": 0.95, "effective_density_of_conduction_states_at_300_K_per_cm3": 2.3e+19, "conduction_bottom_at": "Γ", "distance_to_the_next_conduction_band_eV": 0.38, "hole_mass_mₑ": "over 50", "hole_masses_by_direction_mₑ": {"along b": "over 50", "at 5° from [101]": "over 50", "at 22° from [10−1]": "over 50"}, "hole_density_of_states_mass_mₑ": 26, "effective_density_of_valence_states_at_300_K_per_cm3": 3.2e+21, "valence_top_at": "near k = (0.34, 0, 0.35)", "distance_to_the_next_valence_band_eV": 0.0}, "ground_state": {"method": "r²SCAN", "program": "dft", "energy_above_hull_meV_per_atom": 3, "magnetic_order": "none"}, "notes_on_the_results": {"notes": ["Holes, whose edge lies at a point near k = (0.34, 0, 0.35): 67 mₑ along b, 69 at 5° from [101] and 220 at 22° from [10−1], with a harmonic mean of 88. Their density-of-states mass, with all bands and valleys, is 25.6 mₑ. At the edge's own wavevector, the next band lies 0.04 eV lower. Among the states within 0.1 eV of the edge, that vertical distance falls to zero."]}, "run_times": {"this_property": ["r²SCAN single point with band energies, 5 runs (30 atoms, 24 k-points): from 21 s (bands at 40 k-points) to 88 s (bands at 320 k-points) on 16 vCPUs (AMD EPYC), summing to 3.9 min.", "r²SCAN single point with band energies (30 atoms, 24 k-points, bands at 1 k-point): 20 s on 4 vCPUs (AMD EPYC).", "BoltzTraP2, band interpolation and Boltzmann transport (30 atoms, 6 bands, 308 irreducible k-points): 4 s on 4 vCPUs (AMD EPYC).", "Together these used 64 vCPU-minutes."]}}